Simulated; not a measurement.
{"material": "amorphous HfO₂ on Si", "family": "amorphous oxides melted in DFT on cubic channels", "design": {"channel": "Si", "host": "Hf", "guest": null, "share": 0.5, "nitrogen": 0}, "what": "band alignment of amorphous HfO₂ and Si(001), as the mean of 10 stacks", "method": "A stack is periodic, with two abrupt interfaces on Si(001), and has no native oxide, interlayer, hydrogen or fixed charge. The insulator has just enough extra anions to take the electrons of the faces' cut bonds. The insulator was first melted and quenched between the faces by the learned potential PET-MAD. It was melted again by Langevin dynamics in r²SCAN (420 eV, Γ point, steps of 3 fs, every mass set to 25 u), for 3.6 ps at 4500 K, and cooled over 8.1 ps. The channel was held as the potential had left it, and its outer three planes were freed below 1100 K. Then r²SCAN relaxed it for up to about eight steps at one k-point, with the channel's inner planes held, and lined up the two sides by the potentials at their atoms. The insulator's edges are medians over 6 cells of the glass alone, which PET-MAD quenched and r²SCAN relaxed. They are from PBE0 with 1/ε∞ of exact exchange, in one snapshot of PET-MAD's zero-point and 300 K vibrations. The channel's edges are HSE06's at r²SCAN's lattice, with the valence edge raised as spin–orbit coupling raises r²SCAN's. The code is our DFT code, but for the channel's lattice and spin–orbit shift and the glass's ε∞, which are VASP's. The optical permittivity is from r²SCAN in VASP.", "check_against_measurements": {"summary": "This method failed its check, on eight pairs whose measured values were already known, all by internal photoemission in one group. The insulator's conduction edge over the channel's valence edge was 0.46 eV off about its mean miss (root mean square), where 0.35 was asked. The same stacks gave about 0.6 without the DFT melt, and one value for every pair would give 0.22. The edge lay 0.4 eV too low on silicon, on average, with ZrO₂'s 0.9 eV too low, and 0.4 eV too high on Ge and GaAs. Barriers for holes weren't scored. The channel's gap, which the barrier for electrons subtracts, is unchecked, as are the density, the permittivity and the bonds.", "properties": {}}, "caveats": ["The channel's faces keep much of the shape that the potential gave them. In trials, about three quarters of silicon's bonds to the insulator outlasted the DFT melt, and a third of Ge's and GaAs's. A silica-rich glass may melt only in part, as half or more of a silica layer's bonds outlasted it too.", "A stack has a gap if r²SCAN gives it over 0.3 eV at its one k-point. The others are averaged in, and the mean is unsound if they are the majority.", "By our own rule, a cell is partly crystallised if its cations' strongest Bragg peak is over half a perfect crystal's. Glassy ones have 0.15 to 0.4 of it, and some lie between.", "The hybrid's gaps of these glasses can miss those of real films by about 2 eV either way. Silica's is 9.9 eV against a measured 8.9 (Afanas'ev and Stesmans, 2000)."], "against_photoemission": "In this design's mean, the insulator's conduction edge over the channel's valence edge is 0.22 eV below the median of 3 series of measurements (whose values span 0.1 eV), and the barrier for holes is 0.84 eV above the median of 6 series of measurements (whose values span 0.6 eV). Without the DFT melt, the insulator's conduction edge over the channel's valence edge is 0.30 eV below the median of 3 series of measurements (whose values span 0.1 eV), and the barrier for holes is 0.92 eV above the median of 6 series of measurements (whose values span 0.6 eV).", "percent_of_stacks_with_a_gap": 100.0, "channel_gap_ev": 1.117, "values": {"electron_barrier_ev": 1.695, "hole_barrier_ev": 3.421, "insulator_gap_ev": 6.233, "density_g_cm3": 8.912, "optical_permittivity": 4.128}, "standard_errors_of_sampling": {"electron_barrier_ev": 0.091, "hole_barrier_ev": 0.114, "insulator_gap_ev": 0.142, "density_g_cm3": 0.178, "optical_permittivity": 0.071}, "standard_deviation_between_stacks_ev": 0.22, "with_the_glass_edges_from": {"r2scan": {"electron_barrier_ev": 1.04, "hole_barrier_ev": 2.495}, "hse06": {"electron_barrier_ev": 1.445, "hole_barrier_ev": 3.199}, "dielectric_dependent_pbe0_at_rest": {"electron_barrier_ev": 1.8, "hole_barrier_ev": 3.509}}, "partly_crystallised_but_counted_with_the_rest": {"stacks": "1 of 10", "cells_of_the_glass": "0 of 6"}, "without_the_dft_melt": {"electron_barrier_ev": 1.608, "hole_barrier_ev": 3.508}, "definitions": "The barrier for holes is the channel's valence edge less the insulator's, and that for electrons is the insulator's conduction edge less the channel's. By our own rule, the glass's valence edge passes over one filled level for every 20 anions, which in oxides usually puts it 0.2 to 0.7 eV under the highest, and with nitrogen can put it further. Its conduction edge passes over up to as many empty levels that are spread over fewer than ten atoms.", "run_times": ["r²SCAN and HSE06 on the channel's crystal in our DFT code (8 atoms): 26 s on 16 vCPUs (Intel Xeon).", "melt, quench and vibrations of the glass with PET-MAD, 6 runs (99 atoms): 858 to 1,550 s each on 4 vCPUs (AMD EPYC, Intel Xeon).", "r²SCAN relaxation of the glass in our DFT code, 6 runs (99 atoms): 121 to 575 s each on 16 vCPUs (AMD EPYC, Intel Xeon).", "levels of the glass in our DFT code, once with HSE06 and twice with dielectric-dependent PBE0, 6 runs (99 atoms): 457 to 883 s each on 16 vCPUs (AMD EPYC, Intel Xeon).", "melt and quench of the insulator on the channel with PET-MAD, 10 runs (215 atoms): 598 to 1,640 s each on 16 vCPUs (AMD EPYC, Intel Xeon).", "r²SCAN dynamics of the stack in our DFT code, 390 runs (215 atoms): 510 to 4,193 s each on 16 vCPUs (AMD EPYC, Intel Xeon).", "r²SCAN relaxation of the stack in our DFT code, 20 runs (215 atoms): 111 to 250 s each on 16 vCPUs (AMD EPYC, Intel Xeon)."]}